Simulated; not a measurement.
{"formula": "BaAg5Al2", "space_group": "Immm", "property": "optical response and colour of a metal", "method": {"name": "r²SCAN", "program": "dft", "known_error": "In our tests on 21 metals, its reflectance near 633 nm missed the measured one by 4 percentage points in the median, but by 19 to 28 in copper, TiN and AuAl₂, and in an earlier test by 38 in VN."}, "notes": ["The spectrum is that of independent particles, without local fields or spin–orbit coupling. The free electrons' damping isn't calculated, but taken as 0.1 eV. The transitions between bands are smeared by 0.1 eV, and their lifetimes, which would smooth peaks and dips, are left out.", "A reflectance is a flat surface's at normal incidence, and the colour is that of its mirror reflection in daylight. They and ε are means over polarisations. The film is free-standing and has that mean ε, and the sunlight is AM1.5G. The sphere is far smaller than the wavelength, and a value for a range is a mean over photon energy.", "r²SCAN puts the filled d bands of Ag too high, so any transitions from them begin too low, in a true metal by some tenths of an eV.", "The lowest plasmon is taken as the first energy at which ε₁ rises through zero with an ε₂ under 2, or under 5 if that zero is sharp. The strongest peak of energy loss can lie far higher. Over 8 eV ε₁ often grazes zero, so the plasmon can be many eV wide, and another zero could have counted. Its energy hasn't been tested against measurement."], "values": {"unscreened_plasma_energy_of_free_electrons_eV": 5.1, "least_unscreened_plasma_energy_over_polarisations_eV": 3.68, "polarisation_of_plasmon_and_onset": "along a", "lowest_plasmon_eV": 8.06, "interband_onset_eV": null, "reflectance_percent": {"450 nm": 63, "550 nm": 77, "633 nm": 81, "650 nm": 81}, "permittivity_at_633_nm": {"ε1": -17, "ε2": 11}, "interband_ε2": {"0.5 eV": 74, "0.75 eV": 52, "1 eV": 43, "1.25 eV": 30, "1.5 eV": 19, "2 eV": 9.6, "3 eV": 4.0, "5 eV": 4.8}, "plasmonic_quality_−ε1/ε2_at_633_nm": 1.5, "colour_CIELAB": {"L*": 90, "a*": -1, "b*": 10, "C*": 10}, "sunlight_absorbed_by_an_opaque_piece_percent": 25, "daylight_through_a_10_nm_film_percent": 40, "width_of_hyperbolic_range_eV": 0.0, "absorption_of_a_small_sphere_in_water_um2_per_um3": {"400 to 700 nm": 33, "700 to 1350 nm": 3.1}, "mean_interband_ε2_from_800_to_2500_nm": 41}, "structure": {"cell": {"a": 4.312, "b": 7.48, "c": 10.742}, "sites": [["Ba", "2a", 0, 0, 0], ["Ag", "2d", 0.5, 0, 0.5], ["Ag", "8l", 0, 0.1862, 0.3495], ["Al", "4j", 0.5, 0, 0.258]], "relaxed_in": "r²SCAN", "starting_structure": "a calculated one from the Alexandria database"}, "ground_state": {"method": "r²SCAN", "program": "dft", "energy_above_hull_meV_per_atom": 111, "magnetic_order": "none"}, "notes_on_the_results": {"notes": ["The free electrons' plasma energy is 5.10 eV (6.0 along a, 5.3 along b and 3.7 along c). The plasmon is given for light polarised along a, where the crystal conducts best. That polarisation's ε₁ first rises through zero at 4.22 eV, but with an ε₂ of 4.0 that is too damped to count as a plasmon. With such a loss a zero counts only if its width is under a fifth of its energy, and this one's width is more than that energy. The lowest zero that is sharp, or has little loss, is the plasmon at 8.06 eV. By axis, the lowest plasmons are: none under 8 eV (a zero at 4.22 eV is too damped) along a, 7.62 eV (a zero at 3.69 eV is too damped) along b and 8.00 eV (a zero at 3.67 eV is too damped) along c.", "Up to 8 eV, the mean ε₂ of the transitions between bands has a local peak of 6.3 at 4.6 eV. For light polarised along a, the ε₂ of the transitions between bands is already over 1 at 0.3 eV, the lowest energy that is looked at, so no onset is given. A clear window, in which it stays under 1 just above the plasmon, is looked for only where the plasmon lies under 5 eV.", "At 633 nm, by axis, ε is −18 + 7.8i along a, −14 + 4.7i along b and −19 + 21i along c. Depending on the polarisation, it reflects 84% along a, 85% along b and 74% along c, a contrast of 11 points.", "Between 0.5 and 5 eV, a small sphere of it in water absorbs with its most prominent peak at 3.26 eV, where its cross-section for each volume is 96 μm² per μm³ and ε is −3.5 + 2.5i for the polarisation that absorbs most. The sphere's plasmon needs ε₁ near −3.5 and a small ε₂.", "From 3.68 eV to 4.58 eV, ε₁ is negative for one polarisation and positive for another, and that is the widest of several such stretches. But to count as hyperbolic it has to be larger in size than ε₂ in both, and no such range is 0.05 eV wide. Within that stretch it comes nearest at 3.78 eV, where ε is −0.51 + 3.4i along a, 0.27 + 4.6i along b and 0.70 + 4.3i along c."]}, "run_times": {"this_property": ["r²SCAN single point with independent-particle optics (8 atoms, 320 k-points, 80-point k-mesh for the optics, 113 bands, k·p interpolation between the k-points): 77 s on 4 vCPUs (AMD EPYC)."]}}